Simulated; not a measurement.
{"formula": "ZrTi2O6", "space_group": "Cm", "property": "elastic stiffness", "method": {"name": "r²SCAN, from the stresses under strains of about 1% with the atoms relaxed, at 0 K", "program": "dft", "known_error": "In our tests of r²SCAN on semiconductors and insulators without moments, the bulk modulus was typically 6% from the measured one (167 crystals), and the shear modulus 4%, mostly too high (57)."}, "notes": ["The constants are the independent ones, in Voigt's notation, with x along a and y in the plane of a and b.", "The first three moduli are a polycrystal's, as Hill's means of Reuss's and Voigt's bounds, and they give the sound speeds and the Debye temperature. The hydrostatic bulk modulus is a single crystal's, in the limit of zero pressure. The minimum conductivity is Cahill's estimate of what vibrations alone would carry in the same solid fully disordered, at high temperature, and isn't the crystal's.", "An elastically stable crystal can still have unstable vibrations.", "The remaining notes are on the crystal's structure and ground state.", "In a wide-gap oxide of Ti, V, Nb, Ta, Mo or W, the gap in r²SCAN is typically 0 to 15% below the measured edge of absorption, by our tests."], "values": {"bulk_modulus_GPa": 177, "shear_modulus_GPa": 66.0, "young_modulus_GPa": 176, "poisson_ratio": 0.33, "elastically_stable": true, "elastic_constants_GPa": {"C11": 297, "C12": 123, "C13": 129, "C22": 312, "C23": 112, "C33": 269, "C44": 50.1, "C55": 93.5, "C66": 40.9, "C15": 13.4, "C25": -18.2, "C35": -34.1, "C46": -7.2}, "density_g_per_cm3": 4.52, "hydrostatic_bulk_modulus_GPa": 175, "bulk_modulus_bounds_GPa": [175, 178], "shear_modulus_bounds_GPa": [60.8, 71.2], "universal_anisotropy_index": 0.87, "bulk_over_shear_modulus": 2.68, "young_moduli_along_x_y_z_GPa": [206, 243, 186], "linear_compressibilities_along_x_y_z_per_TPa": [1.55, 1.81, 2.36], "longitudinal_sound_speed_km_per_s": 7.66, "transverse_sound_speed_km_per_s": 3.82, "mean_sound_speed_km_per_s": 4.29, "debye_temperature_K": 565, "minimum_lattice_thermal_conductivity_W_per_m_K": 1.7}, "measured": ["Measured on ZrTi2O6 (srilankite, Pbcn): density 4.77 g/cm³."], "structure": {"cell": {"a": 9.819, "b": 3.653, "c": 6.625, "beta": 118.86}, "sites": [["Zr", "2a", 0, 0, 0], ["Ti", "2a", 0.1547, 0, 0.6007], ["Ti", "2a", 0.7991, 0, 0.3573], ["O", "2a", 0.2382, 0, 0.3471], ["O", "2a", 0.3344, 0, 0.8723], ["O", "2a", 0.6215, 0, 0.0568], ["O", "2a", 0.6812, 0, 0.5496], ["O", "2a", 0.9464, 0, 0.2632], ["O", "2a", 0.9913, 0, 0.6725]], "relaxed_in": "r²SCAN", "starting_structure": "a calculated one from the Alexandria database"}, "ground_state": {"method": "r²SCAN", "program": "dft", "energy_above_hull_meV_per_atom": 45, "magnetic_order": "none"}, "notes_on_the_results": {"notes": ["The remaining notes are on the crystal's structure and ground state.", "Another structure of this formula, one from the Materials Project in space group P1, lies 12 meV per atom below the crystal."]}, "run_times": {"this_property": ["r²SCAN relaxation in a fixed cell for the elastic constants, 9 runs (9 atoms, 192 k-points): from 8 s (2 steps) to 24 s (7 steps) on 16 vCPUs (AMD EPYC), summing to 2.3 min."]}}